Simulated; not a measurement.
{"material": "A monolayer of SnSe, of SnS's type, at +2% strain along x (with y held)", "series": ["A monolayer of SnSe: the strain along x (with y held) changes"], "method": "Plane-wave PAW DFT in VASP, with static nuclei and a dipole correction, for a free-standing layer. It's relaxed in r²SCAN+rVV10 at 500 eV and 10×10 k-points, and everything is relaxed again in each of r²SCAN, PBEsol and LDA. In PBEsol and LDA, in which some of its forms have small gaps, the energies of its path and forms are instead from single points on those structures, with 20×20 k-points. The strain is from each method's own relaxed lattice (positive is tensile), and is held. No larger cell was tried, so an antipolar or other form could lie lower. HSE06 gives single points on the r²SCAN+rVV10 structures, at 350 eV and 8×8 k-points. Levels are generalised Kohn–Sham ones, on the mesh and the lines of symmetry, or for HSE06 on its mesh and at the main method's edges and valleys. Spin–orbit coupling is left out unless it's named, and starts with spin were tried in r²SCAN+rVV10. The layer's type of structure is assumed, and it may never have been made in that form. The polar form is tested by shaking it and relaxing it again without symmetry, in one cell. A reversal is the same in every cell, on the polar form's lattice. Its path is a climbing-image elastic band without symmetry, by way of the lowest of several forms that lie midway between the polarities. Any other of those that lies under that band's top gets a band too, and the lowest top, to within 1%, is the barrier. It's tested for a lower way beside it, by its curvatures or, if it's a midway form, by a shake. HSE06's barrier is only the highest of its energies at the summits and wells of r²SCAN+rVV10's path, and not its own saddle's. Real layers switch by nuclei and moving walls, so the barrier gives no coercive field or Curie temperature. The FFT grids are set by hand, so that compared runs share them, and VASP warns wherever one is under its accurate size.", "definitions": "The layer has two puckered planes, in a rectangular cell of 4 atoms. Its polar shift is the metals' along x (armchair), against the chalcogens that they face across the layer. The polarisation is the dipole per area, from Berry phases on the straight way from no shift, and the effective charge is a metal's share of that dipole over the shift. The barrier is the top of the path over the polar form, with that form's lattice held.", "known_errors": ["Against measurements, r²SCAN+rVV10's mean absolute error, as a share of their mean, is 0.4% for lattice constants (16 values; 8% in changes between like cases, with 15 of 16 the right way; mark met); 21% for polar displacements in the types of NbOI₂ and CuInP₂S₆ (8 values, mostly too low; 33% in changes between like cases, with 5 of 5 the right way; mark missed); 5% for the metals' pairing in NbOI₂'s type (3 values, mostly too high; 16% in changes between like cases, with 3 of 3 the right way; mark met); and it's right on whether one cell is polar, antipolar or centred for 17 of 17 compounds (mark met). The marks are our own, and were set beforehand. Nearly all those measurements are of bulk crystals, and some at room temperature. They don't include the lattices of SnS, SnSe, GeS or GeSe, on which the methods differ far more.", "Polarisations and barriers weren't checked against measurements. In an early sample of these monolayers, r²SCAN+rVV10's barriers differ from the RPA's by 4.6% (4 cases, mostly above, and 8% at worst). A barrier depends steeply on the lattice. Repeats with other shakes and four times the search found no lower form, and moved the relaxed barriers by up to 0.2 meV a cell in SnS, GeSe and In₂Se₃, and 2.5 meV (0.9%) in CuInP₂S₆.", "In an early sample, Quantum ESPRESSO differs from VASP by 0.1% (2 cases, mostly below, and 0.8% at worst) in the polarisation, and 3.0% (2 cases, and 47% at worst) in the barrier. Each such percentage is the sum of the differences' sizes over the sum of the values'. A later case can differ by more than the sample's worst.", "Band edges and gaps weren't checked against measurements. These methods' gaps, HSE06's included, are usually under a free layer's quasiparticle gap."], "verdict": {"r²SCAN+rVV10": "The polar form is a local minimum.", "r²SCAN": "The polar form is a local minimum.", "PBEsol": "The polar form is a local minimum.", "LDA": "The polar form is a local minimum.", "methods_agree_on_whether_it_has_a_stable_polar_form": "yes"}, "form_relaxed_from_a_polar_start": {"r²SCAN+rVV10": {"lattice_A": [4.571, 4.176], "thickness_A": 2.91, "polar_shift_A": 0.419}, "r²SCAN": {"lattice_A": [4.701, 4.158], "thickness_A": 2.91, "polar_shift_A": 0.496}, "PBEsol": {"lattice_A": [4.321, 4.237], "thickness_A": 2.69, "polar_shift_A": 0.159}, "LDA": {"lattice_A": [4.281, 4.198], "thickness_A": 2.7, "polar_shift_A": 0.149}, "r²SCAN+rVV10_bonds_A": ["Sn: 1 Se at 2.70, 2 Se at 2.81, 2 Se at 3.43"], "tension_along_x_and_y_N_per_m": {"r²SCAN+rVV10": [0.33, 0.36], "r²SCAN": [0.27, 0.33], "PBEsol": [0.63, 0.46], "LDA": [0.72, 0.52]}, "polarisation_pC_per_m": {"r²SCAN+rVV10": 333.0, "r²SCAN": 368.0, "PBEsol": 152.0, "LDA": 150.0, "HSE06": 330.0}, "effective_charge_e": {"r²SCAN+rVV10": 4.7, "r²SCAN": 4.5, "PBEsol": 5.5, "LDA": 5.6, "HSE06": 4.7}, "gap_eV": {"r²SCAN+rVV10": 1.441, "r²SCAN": 1.56, "PBEsol": 0.69, "PBEsol with spin–orbit coupling": 0.625, "LDA": 0.627, "HSE06": 1.683}, "valence_and_conduction_edges_against_the_vacuum_above_eV": {"r²SCAN+rVV10": [-4.733, -3.292], "r²SCAN": [-4.833, -3.272], "PBEsol": [-4.265, -3.576], "PBEsol with spin–orbit coupling": [-4.258, -3.633], "LDA": [-4.386, -3.759], "HSE06": [-4.844, -3.161]}, "their_places": {"r²SCAN+rVV10": ["0.78 of the way from Γ to X", "0.80 of the way from Γ to Y"], "PBEsol with spin–orbit coupling": ["0.80 of the way from Γ to X", "0.84 of the way from Γ to Y"], "HSE06": ["0.78 of the way from Γ to X", "0.84 of the way from Γ to Y"]}}, "other_forms'_energies_on_that_lattice_meV_per_cell": {"with no polar shift": {"r²SCAN+rVV10": 124.61, "r²SCAN": 217.47, "PBEsol": 3.2, "LDA": 2.65, "HSE06": 112.31}, "with the shift turned along y": {"r²SCAN+rVV10": 113.04, "r²SCAN": 199.25, "PBEsol": 3.16, "LDA": 2.66}, "with the cell's two metals shifted opposite ways": {"r²SCAN+rVV10": 80.85, "r²SCAN": 100.64, "PBEsol": "relaxes to no shift", "LDA": "relaxes to no shift"}, "relaxed from a start with the two planes slid opposite ways, and the metals close together between the chalcogens": {"r²SCAN+rVV10": 185.5, "r²SCAN": 144.4, "PBEsol": 285.38, "LDA": 303.39}}, "reversal_with_the_lattice_held": {"barrier_meV_per_cell": {"r²SCAN+rVV10": 97.75, "r²SCAN": 153.38, "PBEsol": 3.16, "LDA": 2.66, "HSE06": 87.42}, "methods_agree_that_the_top_is_above_the_polar_form": "yes", "route": {"r²SCAN+rVV10": "By the form with the cell's two metals shifted opposite ways, with a top on each side of that.", "r²SCAN": "By the form with the cell's two metals shifted opposite ways, with a top on each side of that.", "PBEsol": "By the form with the shift turned along y, which is its top to within 0.5 meV.", "LDA": "By the form with the shift turned along y, which is its top to within 0.5 meV."}, "r²SCAN+rVV10_path": {"note": "The second half is the first one's image.", "distance_over_all_atoms_A": [0.0, 0.12, 0.26, 0.43, 0.57, 0.69], "energy_meV_per_cell": [0.0, 15.8, 66.1, 97.8, 87.6, 80.8], "polar_shift_A": [0.42, 0.35, 0.25, 0.12, 0.04, 0.0], "bonds_at_the_top_A": ["Sn: 1 Se at 2.67, 1 Se at 2.97, 2 Se at 3.10, 1 Se at 3.23", "Sn: 1 Se at 2.68, 1 Se at 2.85, 1 Se at 2.87, 1 Se at 3.34, 1 Se at 3.36"], "largest_force_left_at_the_top_eV_per_A": 0.016}}, "r²SCAN+rVV10_structure_relaxed_from_a_polar_start": {"cell_A": [[4.5709, 0.0, 0.0], [0.0, 4.1758, 0.0], [0.0, 0.0, 17.0]], "fractional_positions": {"Sn": "0.0912 0.0000 0.5856; 0.5912 0.5000 0.4144", "Se": "0.4995 0.5000 0.5711; 0.9995 0.0000 0.4289"}}, "run_times": ["r²SCAN+rVV10 relaxation in VASP, 9 runs (4 atoms): 332 to 602 s each on 16 vCPUs (AMD EPYC, Intel Xeon).", "r²SCAN+rVV10 single point and bands in VASP (4 atoms): 145 s on 32 vCPUs (AMD EPYC).", "r²SCAN+rVV10 elastic band in VASP, 2 runs (4 atoms): 919 to 3,000 s each on 32 vCPUs (AMD EPYC, Intel Xeon).", "r²SCAN+rVV10 Berry phases in VASP (4 atoms): 352 s on 32 vCPUs (AMD EPYC).", "r²SCAN relaxation in VASP, 8 runs (4 atoms): 233 to 724 s each on 16 vCPUs (AMD EPYC, Intel Xeon).", "r²SCAN single point and bands in VASP (4 atoms): 76 s on 32 vCPUs (AMD EPYC).", "r²SCAN elastic band in VASP (4 atoms): 1,448 s on 32 vCPUs (Intel Xeon).", "r²SCAN Berry phases in VASP (4 atoms): 251 s on 32 vCPUs (AMD EPYC).", "PBEsol relaxation in VASP, 6 runs (4 atoms): 81 to 405 s each on 8 vCPUs (AMD EPYC, Intel Xeon).", "PBEsol single point and bands in VASP (4 atoms): 75 s on 16 vCPUs (AMD EPYC).", "PBEsol single point and bands with spin–orbit coupling in VASP (4 atoms): 264 s on 32 vCPUs (AMD EPYC).", "PBEsol relaxation in VASP, 2 runs (4 atoms): 266 to 846 s each on 16 vCPUs (AMD EPYC).", "PBEsol elastic band in VASP (4 atoms): 423 s on 32 vCPUs (AMD EPYC).", "PBEsol Berry phases in VASP (4 atoms): 199 s on 16 vCPUs (AMD EPYC).", "PBEsol single points in VASP, 5 runs (4 atoms): 74 to 119 s each on 16 vCPUs (AMD EPYC, Intel Xeon).", "PBEsol single points in VASP, 5 runs (4 atoms): 64 to 79 s each on 32 vCPUs (Intel Xeon).", "LDA relaxation in VASP, 6 runs (4 atoms): 67 to 370 s each on 8 vCPUs (AMD EPYC, Intel Xeon).", "LDA single point and bands in VASP (4 atoms): 63 s on 16 vCPUs (AMD EPYC).", "LDA relaxation in VASP, 2 runs (4 atoms): 190 to 322 s each on 16 vCPUs (AMD EPYC).", "LDA elastic band in VASP (4 atoms): 524 s on 32 vCPUs (AMD EPYC).", "LDA Berry phases in VASP (4 atoms): 192 s on 16 vCPUs (AMD EPYC).", "LDA single points in VASP, 5 runs (4 atoms): 62 to 89 s each on 16 vCPUs (AMD EPYC, Intel Xeon).", "LDA single points in VASP, 5 runs (4 atoms): 59 to 98 s each on 32 vCPUs (AMD EPYC, Intel Xeon).", "HSE06 single point in VASP, 4 runs (4 atoms): 634 to 1,171 s each on 32 vCPUs (AMD EPYC, Intel Xeon).", "r²SCAN+rVV10 single points with spin in VASP, 2 runs (4 atoms): 472 to 512 s each on 16 vCPUs (AMD EPYC, Intel Xeon).", "HSE06 Berry phases in VASP (4 atoms): 1,406 s on 16 vCPUs (AMD EPYC)."]}